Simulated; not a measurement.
{"formula": "CsBiGeTe3", "space_group": "P2_1/m", "property": "electric field gradients and quadrupole couplings", "method": {"name": "r²SCAN+rVV10", "program": "dft", "known_error": "In our tests on 74 crystals, 83 quadrupole couplings of various elements lay typically 10% from the measured ones, and within 25% four times in five, though small ones can be far off."}, "notes": ["The gradients are for atoms at rest. Vzz is the tensor's principal value of largest size. A coupling is the size of eQVzz/h, for the isotope's tabulated quadrupole moment Q (Stone, IAEA, INDC(NDS)-0833, 2021, and for Bi arXiv:2503.19488). A site's number counts its element's sites in the structure's order. The gradients are calculated with harder PAW data than usual, which can change the gradients at elements other than Bi by about a tenth.", "Spin–orbit coupling is left out, which can move the gradients at and beside Bi and Te. In our tests it moved some heavy elements' by next to nothing, and Bi's in Bi₂Se₃ by over half.", "The remaining notes are on the crystal's structure and ground state.", "The ground state's two gaps alone don't show whether spin–orbit coupling has inverted the bands.", "Without spin–orbit coupling, the gap in r²SCAN+rVV10 of a compound of Pb, Bi or Po can be far wider than the real one, as it is in PbTe and Bi₂Te₃.", "With spin–orbit coupling a gap in r²SCAN+rVV10 is usually too narrow, unless the bands are inverted, so it needn't be nearer the real one than the gap without."], "caution": "Some of these results are doubtful; see the notes after them.", "values": {"sites": {"Cs": {"Vzz_1e21_V_per_m2": -5.59, "asymmetry": 0.98, "isotope": "133Cs", "quadrupole_coupling_size_MHz": 0.464, "highest_NQR_line_MHz": 0.089}, "Bi": {"Vzz_1e21_V_per_m2": -5.81, "asymmetry": 0.85, "Vzz_axis": "along b", "isotope": "209Bi", "quadrupole_coupling_size_MHz": 59.3, "highest_NQR_line_MHz": 9.28}, "Ge": {"Vzz_1e21_V_per_m2": -7.42, "asymmetry": 0.26, "isotope": "73Ge", "quadrupole_coupling_size_MHz": 35.2, "highest_NQR_line_MHz": 5.83}, "Te1": {"Vzz_1e21_V_per_m2": 22.2, "asymmetry": 0.29}, "Te2": {"Vzz_1e21_V_per_m2": -3.63, "asymmetry": 0.43}, "Te3": {"Vzz_1e21_V_per_m2": 19.0, "asymmetry": 0.7}}}, "structure": {"cell": {"a": 9.616, "b": 4.301, "c": 12.33, "beta": 113.36}, "sites": [["Cs", "2e", 0.237, 0.25, 0.2874], ["Bi", "2e", 0.6287, 0.25, 0.1573], ["Ge", "2e", 0.1144, 0.25, 0.5478], ["Te", "2e", 0.1135, 0.25, 0.7646], ["Te", "2e", 0.6245, 0.25, 0.9075], ["Te", "2e", 0.6785, 0.25, 0.4274]], "relaxed_in": "r²SCAN+rVV10", "starting_structure": "a calculated one from the Alexandria database"}, "ground_state": {"method": "r²SCAN+rVV10", "program": "dft", "energy_above_hull_meV_per_atom": 21, "magnetic_order": "none"}, "notes_on_the_results": {"notes": ["By Löwdin's projections, Bi's p orbital along the axis of Vzz holds 0.86 electrons, and the two across it 0.83 each on average. These counts move charge from anions to cations, so they compare only between sites with like neighbours, and to about 0.03 electron. In our tests an imbalance of under 0.2 electron followed the gradient poorly.", "Where the asymmetry is near 1, Vzz's sign and axis say little."]}, "run_times": {"this_property": ["r²SCAN+rVV10 single point with electric field gradients (12 atoms, 96 k-points, 800 eV cutoff): 54 s on 16 vCPUs (Intel Xeon).", "r²SCAN+rVV10 single point (12 atoms, 96 k-points): 35 s on 16 vCPUs (Intel Xeon).", "Together these used 24 vCPU-minutes."]}}